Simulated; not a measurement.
{"formula": "CaTaO2N", "space_group": "Pmc2_1", "property": "each d shell's own U and V, and the gap and moments with them", "method": {"name": "linear response for U and V in r²SCAN, starting from the crystal as relaxed in r²SCAN", "program": "dft", "settings": {"element": "Ta"}, "run_in": "r²SCAN+U+V", "as_run": ["The DFT code calculated U and V by linear response in r²SCAN, without spin and with no atom moved, and repeated that until they were self-consistent."], "by_quantity": ["band gap: r²SCAN with its own U and V"], "in_general": "U, the repulsion within a d shell, and V, that with the ligands' p shells, come from their occupations' response to shifted levels, self-consistently in r²SCAN, on the ground state's structure and magnetic order. A U belongs to its functional and orbitals, here the 2+ ions'. Gaps missed measured ones by 0.4 eV on average in chlorides, bromides and chalcogenides, and 1 in oxides. MnF₂'s is over 3 eV too narrow. The DFT code calculates the states, their responses and each U and V. Our own scripts take means, gaps and orbitals' shares from its outputs, and the middle of any V that it gives only as a range.", "caveats": ["U and V are calculated, but the orbitals on which they act were chosen here partly for giving gaps nearer to some measured ones, perhaps including this crystal's.", "The real crystal has O and N mixed. This is an ordered model of it."]}, "notes": ["The DFT code calculated U and V by linear response in r²SCAN, without spin and with no atom moved, and repeated that until they were self-consistent."], "values": {"mean_U_by_linear_response_in_r²SCAN_in_eV": 3.79, "mean_V_to_the_ligands_by_linear_response_in_r²SCAN_in_eV": 1.16, "band_gap_by_r²SCAN+U+V_in_eV": 2.68, "band_gap_by_r²SCAN+U_with_its_own_U_and_no_V_in_eV": 2.42, "largest_moment_of_an_atom_by_r²SCAN+U+V_in_μB": 0}, "structure": {"cell": {"a": 7.788, "b": 5.559, "c": 5.667}, "sites": [["Ca", "2a", 0, 0.2352, 0], ["Ca", "2b", 0.5, 0.2565, 0.0825], ["Ta", "4c", 0.2543, 0.2645, 0.5469], ["O", "2a", 0, 0.329, 0.5475], ["O", "2b", 0.5, 0.1531, 0.5026], ["O", "4c", 0.2034, 0.0378, 0.2348], ["N", "4c", 0.2953, 0.4643, 0.8154]], "relaxed_in": "r²SCAN", "starting_structure": "a calculated one from the Materials Project"}, "notes_on_the_results": {"notes": ["U: Ta 3.79 eV. V: Ta–N 1.17 eV at 1.91 Å and 1.11 eV at 2.02 Å; Ta–O 1.22 eV at 2.01 Å and 1.07 eV at 2.21 Å, with 1.17 to 1.24 eV at lengths between.", "Raising the d levels of one Ta atom drives electrons out of its shell at 0.355 per eV with the potential held, and at 0.169 once the other electrons have responded. U is roughly the difference of those two rates' reciprocals.", "Occupations of the natural d orbitals, out of 1: Ta, 2.76 electrons, 0.36, 0.32, 0.26, 0.23, 0.21 of each spin.", "Band gap: U and V give 2.68 eV, the same U alone gives 2.42 eV, and plain r²SCAN gives 1.98 eV.", "Within 0.3 eV of the k-mesh's band edges, the valence band is 83% N p, 8% O p and 5% Ta d, and the conduction band 89% Ta d and 4% O p. Here d is counted on the 2+ ions' orbitals."]}, "run_times": {"this_calculation": ["r²SCAN+U+V self-consistent Hubbard parameters by DFPT with ground states and bands (20 atoms, 2×2×2 k-mesh, 4-point q-mesh): 4.5 min on 16 vCPUs (AMD EPYC)."]}}